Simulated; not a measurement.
{"formula": "SrCuF5", "space_group": "C2/c", "property": "electric field gradients and quadrupole couplings", "method": {"name": "r²SCAN", "program": "dft", "known_error": "In our tests on 74 crystals, none a known magnet or with a U, 83 quadrupole couplings lay typically 10% from the measured ones, but small ones can be far off, and in four salts with nearly degenerate d orbitals Fe's Mössbauer splittings were mostly 1.6 to 3 times too large."}, "notes": ["The gradients are for atoms at rest. Vzz is the tensor's principal value of largest size. A coupling is the size of eQVzz/h, for the isotope's tabulated quadrupole moment Q (Stone, IAEA, INDC(NDS)-0833, 2021). A site's number counts its element's sites in the structure's order.", "The gradients are those of the magnetic state, whose order, uneven filling of the orbitals or slight distortion can give a site a gradient or an asymmetry that the structure's symmetry forbids. Where it makes a site's atoms differ, the largest is given. An NQR line leaves out the hyperfine field of that order, which would split it.", "The remaining notes are on the crystal's structure and ground state.", "r²SCAN can choose the wrong magnetic order, or give one to a crystal that really has none."], "caution": "Some of these results are doubtful; see the notes after them.", "structure": {"cell": {"a": 9.237, "b": 6.625, "c": 7.688, "beta": 114.74}, "sites": [["Sr", "4e", 0, 0.4523, 0.25], ["Cu", "4a", 0, 0, 0], ["F", "4e", 0, 0.0559, 0.25], ["F", "8f", 0.0187, 0.2809, 0.9769], ["F", "8f", 0.2184, 0.028, 0.6126]], "relaxed_in": "r²SCAN", "starting_structure": "a guess, made by putting other elements into another crystal's structure, and relaxing or resizing it with learned potentials"}, "values": {"sites": {"Sr": {"Vzz_1e21_V_per_m2": 2.09, "asymmetry": 0.88, "isotope": "87Sr", "quadrupole_coupling_size_MHz": 15.4, "highest_NQR_line_MHz": 2.4}, "Cu": {"Vzz_1e21_V_per_m2": 8.37, "asymmetry": 0.86, "Vzz_axis": "towards a neighbouring F", "isotope": "63Cu", "quadrupole_coupling_size_MHz": 44.5, "highest_NQR_line_MHz": 24.9}, "F1": {"Vzz_1e21_V_per_m2": 20.1, "asymmetry": 0.26}, "F2": {"Vzz_1e21_V_per_m2": 12.7, "asymmetry": 0.25}, "F3": {"Vzz_1e21_V_per_m2": 15.2, "asymmetry": 0.05}}}, "ground_state": {"method": "r²SCAN", "program": "dft", "energy_above_hull_meV_per_atom": 12, "magnetic_order": "antiferromagnetic"}, "notes_on_the_results": {"notes": ["By Löwdin's projections, Cu's d orbitals hold 8.76 electrons, and dxy + dx²−y² − (dxz + dyz)/2 − dz² is +0.04, with z along the axis of Vzz. These counts move charge from anions to cations, so they compare only between sites with like neighbours, and to about 0.03 electron. A positive imbalance makes Vzz more positive, but uneven p orbitals, which aren't counted, often outweigh it.", "Where the asymmetry is near 1, Vzz's sign and axis say little.", "The remaining notes are on the crystal's structure and ground state.", "Without a U, the gap in r²SCAN of a compound with moments on an open d shell can be several times too narrow."]}, "run_times": {"this_property": ["r²SCAN single point with electric field gradients (14 atoms, 196 k-points, spin-polarised): 31 s on 16 vCPUs (AMD EPYC).", "r²SCAN single point (14 atoms, 196 k-points, spin-polarised): 49 s on 16 vCPUs (AMD EPYC).", "Together these used 21 vCPU-minutes."]}}